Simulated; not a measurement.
{"formula": "K3Y2UTe6", "space_group": "C2/m", "property": "effective masses", "method": {"name": "r²SCAN+rVV10 without spin–orbit coupling or phonons, as the bare bands' conductivity masses, averaged over each edge's carriers at 300 K", "program": "The DFT code and BoltzTraP2 26.3.1", "known_error": "We have no test on magnets or on bands as narrow as its holes', whose masses depend strongly on the functional, and whose real carriers often hop as small polarons."}, "notes": ["A carrier's mass is the harmonic mean over directions.", "The distance to the next band is the least at one k-point, among the states within 0.1 eV of the edge.", "A density-of-states mass is that of one band with both spins which would hold as many carriers.", "The moments are held in their order, which a real crystal may have lost at 300 K. Another order, even of nearly the same energy, can halve or double a heavy mass.", "Values are capped at 50 mₑ. A heavier mass is only rough, and the interpolation's noise can make it far too light.", "In reality an actinide's 5f bands are much changed by spin–orbit coupling and by correlation, which are left out, so the figures for any edge that is made of them are only a rough guide.", "Coordinates of k are in the reciprocal axes of the conventional cell.", "The remaining notes are on the crystal's structure and ground state.", "A partly filled 5f shell has several states in r²SCAN, and a calculation can end in one that is up to 0.1 eV per atom above the lowest, with another gap and another ranking of the magnetic orders.", "The ground state's moments on uranium are the spins alone, without the orbital moments that spin–orbit coupling brings. The real moments on uranium, and their order, may be quite different, or they may vanish.", "The ground state's two gaps alone don't show whether spin–orbit coupling has inverted the bands.", "With spin–orbit coupling a gap in r²SCAN+rVV10 is usually too narrow, unless the bands are inverted, so it needn't be nearer the real one than the gap without.", "r²SCAN+rVV10 can choose the wrong magnetic order, or give one to a crystal that really has none."], "caution": "Some of these results are doubtful; see the notes after them.", "structure": {"cell": {"a": 7.812, "b": 13.53, "c": 8.512, "beta": 107.83}, "sites": [["K", "2a", 0, 0, 0], ["K", "4g", 0, 0.3355, 0], ["Y", "4h", 0, 0.167, 0.5], ["U", "2d", 0, 0.5, 0.5], ["Te", "4i", 0.2306, 0, 0.7134], ["Te", "8j", 0.2417, 0.3298, 0.7142]], "relaxed_in": "r²SCAN+rVV10", "starting_structure": "a calculated one from the Alexandria database"}, "values": {"electron_mass_mₑ": 0.47, "electron_masses_by_direction_mₑ": {"along a": 0.4, "along b": 0.4, "normal to the ab plane": 0.73}, "electron_density_of_states_mass_mₑ": 0.82, "effective_density_of_conduction_states_at_300_K_per_cm3": 1.9e+19, "conduction_bottom_at": "zone-boundary point k = (0, 1, 0)", "distance_to_the_next_conduction_band_of_its_spin_eV": 0.23, "distance_to_the_conduction_bottom_of_the_other_spin_eV": 0.15, "hole_mass_mₑ": 9.6, "hole_masses_by_direction_mₑ": {"along a": 6.5, "along b": 6.5, "normal to the ab plane": "over 50"}, "hole_density_of_states_mass_mₑ": 7.1, "effective_density_of_valence_states_at_300_K_per_cm3": 4.7e+20, "valence_top_at": "near k = (0.66, 0, −0.45)", "distance_to_the_next_valence_band_of_its_spin_eV": 0.0, "distance_to_the_valence_top_of_the_other_spin_eV": 1.27}, "ground_state": {"method": "r²SCAN+rVV10", "program": "dft", "energy_above_hull_meV_per_atom": 2, "magnetic_order": "ferromagnetic", "kind_of_order_is_decided_in_this_method": false}, "notes_on_the_results": {"notes": ["Spin–orbit coupling, which is left out, takes much of r²SCAN+rVV10's gap, so the real masses may be far from these, and even several times lighter.", "Holes, whose edge lies at a point near k = (0.66, 0, −0.45): 6.50 mₑ along a, 6.53 along b and 220 normal to the ab plane, with a harmonic mean of 9.63. Their density-of-states mass, that of one band with both spins which would hold as many carriers as all their valleys do, is 7.09 mₑ. At the edge's own wavevector, the next band of its spin lies 0.07 eV lower. Among the states within 0.1 eV of the edge, that vertical distance falls to zero. The other spin's edge lies about 1.27 eV lower.", "The gap of these bands, 0.41 eV, is well under HSE06's, 1.36, so their edges may be other states than the real ones, or have other shapes.", "The remaining notes are on the crystal's structure and ground state.", "The magnetic order is undecided, since the lowest states are too close to rank with confidence.", "The gap depends on the order: in r²SCAN+rVV10 and on the same k-points, another state, with opposed spins and no net moment, has a gap that is 0.09 eV wider.", "In r²SCAN+rVV10, a gap as narrow as this crystal's is often half the real one, or less."]}, "run_times": {"this_property": ["r²SCAN+rVV10 single point with band energies, 7 runs (12 atoms, 128 k-points, spin-polarised): from 59 s (bands at 46 k-points) to 3.9 min (bands at 219 k-points) on 16 vCPUs (Intel Xeon), summing to 18 min.", "BoltzTraP2, band interpolation and Boltzmann transport (12 atoms, 9 bands, 729 irreducible k-points): 29 s on 4 vCPUs (Intel Xeon).", "Together these used 4.8 vCPU-hours."]}}